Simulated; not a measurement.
{"formula": "Gd3YO6", "space_group": "R-3", "property": "relaxed structure and formation energy", "method": {"name": "r²SCAN", "program": "dft", "known_error": "On oxides and halides in our tests, it missed measured formation enthalpies by 0.07 eV per atom and volumes by 1% on average. Its competing phases and elements may have used any of our builds. Put on one zero, their energies agreed within 0.13 meV per atom in nine of ten, but about one magnetic run in fifty ended in another state."}, "notes": ["A learned potential took the relaxation's first steps, and DFT finished it. No distortion of lower symmetry was looked for, except any that an order of spins or orbitals brings, so the crystal may be unstable against one.", "The hull is built from a list of measured and predicted phases of these elements, in the same method. Most of those were relaxed by a learned potential and then loosely by DFT, which in a few left the potential's cell as it was.", "In our tests the cohesive energies of 22 transition metals missed by 0.4 eV per atom on average, and a compound carries its elements' errors in proportion.", "A label such as Y1 counts that element's sites, in the structure's order.", "The formation energy is relative to ferromagnetic hcp Gd, hcp Y (ferromagnetic in r²SCAN, unlike the real metal; the moments lower that metal by about 40 meV per Y atom) and O₂ molecules.", "The relaxed crystal is itself among the listed phases, one from the Materials Project.", "The gap in r²SCAN is typically 20 to 30% too narrow, by our tests.", "r²SCAN can choose the wrong magnetic order, or give one to a crystal that really has none."], "structure": {"cell": {"a": 9.727, "c": 11.405}, "sites": [["Gd", "18f", 0.0386, 0.2658, 0.2096], ["Y", "3a", 0, 0, 0], ["Y", "3b", 0, 0, 0.5], ["O", "18f", 0.0279, 0.1868, 0.8719], ["O", "18f", 0.0269, 0.2168, 0.4036]], "relaxed_in": "r²SCAN", "before_relaxation": {"source": "a calculated one from the Materials Project", "space_group": "R-3", "cell": {"a": 9.792, "c": 11.46}, "sites": [["Gd", "18f", 0.0385, 0.2661, 0.2096], ["Y", "3a", 0, 0, 0], ["Y", "3b", 0, 0, 0.5], ["O", "18f", 0.028, 0.1875, 0.8719], ["O", "18f", 0.0279, 0.2173, 0.4033]]}}, "values": {"formation_energy_eV_per_atom": -3.744, "energy_above_hull_meV_per_atom": 15, "cohesive_energy_eV_per_atom": 7.07, "band_gap_eV": 4.35, "gap_is_direct": true, "least_direct_gap_eV": 4.35, "density_g_per_cm3": 7.0, "volume_Å3_per_atom": 15.58, "magnetic_order": "antiferromagnetic", "kind_of_order_is_decided_in_this_method": true, "net_moment_μB_per_formula_unit": 0.0, "dimensions_of_bonding": 3, "is_polar": false, "nearest_neighbours_Å": {"Y–O": 2.24, "Gd–O": 2.25}, "neighbours": {"Gd": "6 O at 2.25 to 2.40 Å", "Y1": "6 O at 2.24 Å [YO₆ octahedron, angles 82 to 98°]", "Y2": "6 O at 2.27 Å [YO₆ octahedron, angles 81 to 99°]", "O1": "1 Y at 2.24 Å and 3 Gd (1 at 2.29, 1 at 2.34 and 1 at 2.35 Å)", "O2": "3 Gd (1 at 2.25, 1 at 2.39 and 1 at 2.40 Å) and 1 Y at 2.27 Å"}, "shortest_distances_of_other_pairs_Å": {"Gd–Y": 3.4, "Gd–Gd": 3.55}, "lowest_mixture_of_other_formulas": [{"formula": "Gd2O3", "space_group": "Ia-3", "share_of_atoms": 0.75, "formation_energy_eV_per_atom": -3.722, "structure_is_from": "the Materials Project"}, {"formula": "Y2O3", "space_group": "Ia-3", "share_of_atoms": 0.25, "formation_energy_eV_per_atom": -3.871, "structure_is_from": "the Materials Project"}], "energy_above_that_mixture_meV_per_atom": 15}, "notes_on_the_results": {"notes": ["Through its 6 O, Gd shares edges with 4 Gd and 2 Y, and corners with 4 Gd (Gd–O–Gd 124 to 127°) and 2 Y. Through its 6 O, each Y shares edges with 6 Gd, and corners with 6 Gd.", "Learned potentials relaxed some other structures of this formula and put them higher, and DFT didn't calculate them. The nearest is in space group Cmc2_1, and is estimated to lie about 65 meV per atom higher.", "The band gap is direct, at Γ. The valence bands are as high at a point near k = (0, 0, 0.38), to within 0.01 eV. Here k is in the reciprocal axes of the conventional cell."]}, "run_times": {"relaxation_and_ground_state": ["r²SCAN single point, 9 runs (spin-polarised): from 12 s (20 atoms, 32 k-points, light settings) to 51 s (40 atoms, 16 k-points, light settings) on 4 vCPUs, summing to 4.1 min.", "r²SCAN single point, 8 runs (20 atoms, spin-polarised): from 9 s (32 k-points, light settings) to 55 s (128 k-points) on 16 vCPUs (AMD EPYC), summing to 2.4 min.", "r²SCAN relaxation (20 atoms, 32 k-points, spin-polarised, 5 steps): 32 s on 4 vCPUs (Intel Xeon 6975P-C).", "r²SCAN single point with band energies (20 atoms, 128 k-points, bands at 56 k-points, spin-polarised): 32 s on 16 vCPUs (AMD EPYC).", "r²SCAN single point with band energies, 2 runs (20 atoms, 128 k-points, spin-polarised): 53 s (bands at 11 k-points) and 56 s (bands at 7 k-points) on 4 vCPUs.", "Together these used 73 vCPU-minutes."]}}